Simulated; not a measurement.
{"subject": "Diffusion of V along the Σ5 (210)[001] symmetric tilt boundary of Ir (fcc)", "series": ["Solutes and the host's own atoms diffusing along the Σ5 (210)[001] symmetric tilt boundary of Ir (fcc), in which the moving element changes", "Diffusion of V along grain boundaries of Ir (fcc), in which the boundary changes", "Diffusion of V along the Σ5 (210)[001] symmetric tilt boundary of metals, in which the host changes"], "method": "Plane-wave PAW r²SCAN, at a cutoff of 570 eV, with no spin–orbit coupling, zero-point energy, tunnelling or entropy. The periodic cell has 150 sites and one defect, 8.6 Å from its images. Its size is fixed, as are the atoms at its second boundary, 13.3 Å away. The perfect crystal's cell has 108 sites, and meshes that are about as dense. A learned potential proposed the defect's forms and the hops between them, some of several atoms at once, within about 4.5 Å of the boundary. An optimiser of ours then relaxed on r²SCAN's forces the forms that might be lowest, and the forms and saddles of the lowest routes, aiming at 0.03 eV/Å, on 5 k-points and with a Gaussian smearing of 0.25 eV. It passed by those of the host's hops that the potential, corrected by the case's DFT results, put about 0.3 eV or more under their route's top. Hops in which atoms pass from site to site in a ring round the cell were left out. Each relaxed hop was traced from end to end, in steps that move no atom by more than about 1 Å, so a short one may have no points but its ends and its top. No frequencies were calculated. Each energy is a single point on 25 k-points, with a search for lower electronic states, extrapolated from a smearing of 0.15 eV. There the program solves a few k-points and interpolates to the rest, and the search's trials take a coarser mesh. The other methods are such single points on r²SCAN's deciding structures, on 25 k-points, scaled to their own volume of Ir: PBEsol (360 eV, lengths × 0.9959) and RPBE (360 eV, lengths × 1.011). Lengths, charges and moments are r²SCAN's. A route is a chain of hops that carries V on without end, at least partly along the named direction, and its migration barrier is its highest point over that defect's lowest form. A guest and its vacancy or extra atom travel together, within about half the cell's width, so routes on which they part are left out. Each activation energy counts from the lowest state in its own cell, so where the boundary binds the mover it can have a higher one than the crystal and still carry more. An activation energy adds the cost of forming that defect from the lowest state of V in the same cell, with the host's atoms taken from or given to the perfect crystal.", "known_errors": "In random cases without a gap, a second search, twice as hard and on another potential, changed the easiest direction's value by 0.03 eV on average (2% of the mean value), and by over 0.1 eV in 4 of 32, and the other direction's by 0.02 eV on average (1% of the mean value), and by over 0.1 eV in 3 of 32. In tests, mostly of metals' grain boundaries, a new search in a cell of about twice the area changed the easiest direction's value by 0.15 eV on average (8% of the mean value), and by over 0.1 eV in 7 of 12, and the other direction's by 0.13 eV on average (6% of the mean value), and by over 0.1 eV in 3 of 11. One ordered boundary or interface at 0 K isn't a real one, which is more disordered and has many routes.", "lab_check": "This sort missed its lab check, of activation energies in metals. Differences between guests in one metal were off by 0.41 eV, or 148% of their measured size. Differences between metals' self-diffusion were off by 0.50 eV, or 54% of their measured size. Most guests' measurements are of the triple product, which includes segregation, and were compared with the route's top over the guest in the perfect crystal. The median of three of our higher-energy boundaries stood for a polycrystal. Each was taken in its easiest direction, though a real polycrystal needs the harder ones too.", "clean_boundary": {"method": "r²SCAN", "crystal": "fcc", "sigma": 5, "disorientation_deg": 36.87, "energy_J_m2": 1.634, "excess_volume_A": 0.4, "work_of_separation_J_m2": 5.07, "roomiest_hole_radius_A": 2.25, "roomiest_hole_radius_in_the_bulk_A": 1.92, "repeat_in_coincidence_cells": 1, "found_by": "A search of 5,099 trials on interatomic potentials, ranked by the learned PET-MAD, varied the grains' slide, the boundary's number of atoms and its repeat, at the crystal's composition. r²SCAN relaxed the lowest candidates, and this is the lowest of those that ended soundly, or the simplest that ties with it."}, "in_the_perfect_crystal": [{"defect": "V on a site", "searched": {"PET-MAD": {"starts": 5, "forms": 1}, "r²SCAN": {"forms": 1}}, "forms": [{"form": "A", "V": {"neighbours_A": {"Ir": [2.68, 2.68, 2.68, 2.69, 2.69, 2.69, 2.69, 2.69, 2.69, 2.69, 2.69, 2.69]}, "next_atom_beyond_those_A": 3.84, "Voronoi_volume_A3": 13.7, "from_the_nearest_Ir_site_A": 0.0, "Bader_charge_e": 1.4, "moment_muB": 0.0}, "over_the_lowest_form_eV": {"r²SCAN": 0.0}}], "lowest_form_over_the_lowest_state_of_V_here_eV": {"r²SCAN": 0.0, "PBEsol": 0.0, "RPBE": 0.0}}, {"defect": "V in place of Ir, with one Ir vacancy", "searched": {"PET-MAD": {"starts": 20, "forms": 4, "paths": 10}, "r²SCAN": {"forms": 3, "paths": 2}}, "forms": [{"form": "A", "V": {"neighbours_A": {"Ir": [2.66, 2.66, 2.66, 2.66, 2.67, 2.69, 2.69, 2.71, 2.71, 2.71, 2.71, 2.76]}, "next_atom_beyond_those_A": 3.8, "Voronoi_volume_A3": 13.8, "from_the_nearest_Ir_site_A": 0.06, "Bader_charge_e": 1.4, "moment_muB": 0.0}, "emptiest_Ir_site_before_it_was_emptied": {"neighbours_A": {"Ir": [2.72, 2.72, 2.72, 2.72, 2.72, 2.72, 2.72, 2.72, 2.72, 2.72, 2.72, 2.72]}, "next_atom_beyond_those_A": 3.84, "Voronoi_volume_A3": 14.2}, "nearest_atom_to_that_site_now_A": 2.68, "V_to_that_A": 5.38, "over_the_lowest_form_eV": {"r²SCAN": 0.0}}, {"form": "B", "V": {"neighbours_A": {"Ir": [2.65, 2.65, 2.65, 2.65, 2.67, 2.67, 2.71, 2.71, 2.71, 2.71, 2.71]}, "next_atom_beyond_those_A": 3.77, "Voronoi_volume_A3": 14.7, "from_the_nearest_Ir_site_A": 0.04, "Bader_charge_e": 1.39, "moment_muB": 0.0}, "emptiest_Ir_site_before_it_was_emptied": {"neighbours_A": {"Ir": [2.72, 2.72, 2.72, 2.72, 2.72, 2.72, 2.72, 2.72, 2.72, 2.72, 2.72, 2.72]}, "next_atom_beyond_those_A": 3.84, "Voronoi_volume_A3": 14.2}, "nearest_atom_to_that_site_now_A": 2.66, "V_to_that_A": 2.67, "over_the_lowest_form_eV": {"r²SCAN": 0.31}}], "lowest_form_over_the_lowest_state_of_V_here_eV": {"r²SCAN": 1.62, "PBEsol": 1.86, "RPBE": 1.53}, "main_hops": [{"hop": 1, "between_forms": ["B", "B"], "atoms_that_move_A": [["V", 2.63]], "V_at_the_top": {"neighbours_A": {"Ir": [2.42, 2.42, 2.42, 2.42]}, "next_atom_beyond_those_A": 2.95, "Voronoi_volume_A3": 17.3, "Bader_charge_e": 1.37, "moment_muB": 1.08}, "top_over_its_two_ends_eV": {"r²SCAN": [1.92, 1.92]}, "top_over_the_lowest_form_eV": {"r²SCAN": 2.23}}, {"hop": 2, "between_forms": ["B", "B"], "atoms_that_move_A": [["Ir", 2.61]], "Ir_at_the_top": {"neighbours_A": {"V": [2.33], "Ir": [2.49, 2.5, 2.62, 2.75, 2.75]}, "next_atom_beyond_those_A": 3.11, "Voronoi_volume_A3": 17.6, "Bader_charge_e": -0.11, "moment_muB": -0.0}, "top_over_its_two_ends_eV": {"r²SCAN": [2.42, 2.42]}, "top_over_the_lowest_form_eV": {"r²SCAN": 2.74}}], "lowest_route_in_any_direction": {"hops_in_a_repeat": 4, "repeat_A": 2.72, "highest_hop": 2, "migration_barrier_eV": {"r²SCAN": 2.74, "PBEsol": 2.86, "RPBE": 2.57}}}, {"defect": "V as an interstitial, or on a site beside an interstitial Ir atom", "not_calculated": "The learned potential put this defect's forms, and any routes that it found, over 1 eV above another's."}], "at_the_boundary": [{"defect": "V on a site", "searched": {"PET-MAD": {"starts": 26, "forms": 10}, "r²SCAN": {"forms": 5}}, "forms": [{"form": "A", "V": {"height_A": 2.67, "neighbours_A": {"Ir": [2.54, 2.54, 2.66, 2.66, 2.68, 2.72, 2.73, 2.73, 2.75, 2.75, 2.78, 2.81]}, "next_atom_beyond_those_A": 3.75, "Voronoi_volume_A3": 13.8, "from_the_nearest_Ir_site_A": 0.09, "Bader_charge_e": 1.4, "moment_muB": 0.0}, "over_the_lowest_form_eV": {"r²SCAN": 0.0}}], "lowest_form_over_the_lowest_state_of_V_here_eV": {"r²SCAN": 0.0, "PBEsol": 0.0, "RPBE": 0.0}}, {"defect": "V in place of Ir, with one Ir vacancy", "searched": {"PET-MAD": {"starts": 224, "forms": 225, "paths": 662}, "r²SCAN": {"forms": 50, "paths": 13, "further_tops_looked_at": 10}}, "forms": [{"form": "A", "V": {"height_A": 2.64, "neighbours_A": {"Ir": [2.53, 2.58, 2.59, 2.68, 2.69, 2.71, 2.71, 2.72, 2.76, 2.81, 2.81, 2.83]}, "next_atom_beyond_those_A": 3.71, "Voronoi_volume_A3": 13.9, "from_the_nearest_Ir_site_A": 0.18, "Bader_charge_e": 1.4, "moment_muB": 0.0}, "emptiest_Ir_site_before_it_was_emptied": {"height_A": 1.17, "neighbours_A": {"Ir": [2.41, 2.62, 2.62, 2.62, 2.64, 2.69, 2.69, 2.83, 2.85, 2.85]}, "next_atom_beyond_those_A": 3.68, "Voronoi_volume_A3": 14.9}, "nearest_atom_to_that_site_now_A": 2.22, "V_to_that_A": 4.32, "over_the_lowest_form_eV": {"r²SCAN": 0.0}}, {"form": "B", "V": {"height_A": 1.17, "neighbours_A": {"Ir": [2.33, 2.51, 2.53, 2.56, 2.63, 2.65, 2.65, 2.79, 2.86, 2.88]}, "next_atom_beyond_those_A": 3.64, "Voronoi_volume_A3": 14.1, "from_the_nearest_Ir_site_A": 0.04, "Bader_charge_e": 1.38, "moment_muB": 0.0}, "emptiest_Ir_site_before_it_was_emptied": {"height_A": 1.23, "neighbours_A": {"Ir": [2.41, 2.62, 2.62, 2.63, 2.64, 2.69, 2.69, 2.81, 2.87, 2.87]}, "next_atom_beyond_those_A": 3.68, "Voronoi_volume_A3": 15.0}, "nearest_atom_to_that_site_now_A": 2.2, "V_to_that_A": 4.53, "over_the_lowest_form_eV": {"r²SCAN": 0.06}}, {"form": "C", "V": {"height_A": 2.74, "neighbours_A": {"Ir": [2.53, 2.53, 2.68, 2.68, 2.7, 2.72, 2.72, 2.74, 2.74, 2.75, 2.76, 2.82]}, "next_atom_beyond_those_A": 3.75, "Voronoi_volume_A3": 13.8, "from_the_nearest_Ir_site_A": 0.07, "Bader_charge_e": 1.39, "moment_muB": 0.0}, "emptiest_Ir_site_before_it_was_emptied": {"height_A": 3.71, "neighbours_A": {"Ir": [2.64, 2.69, 2.69, 2.7, 2.7, 2.71, 2.72, 2.72, 2.74, 2.74, 2.77, 2.77]}, "next_atom_beyond_those_A": 3.79, "Voronoi_volume_A3": 14.2}, "nearest_atom_to_that_site_now_A": 2.5, "V_to_that_A": 4.72, "over_the_lowest_form_eV": {"r²SCAN": 0.08}}, {"form": "D", "V": {"height_A": 1.26, "neighbours_A": {"Ir": [2.33, 2.5, 2.54, 2.54, 2.6, 2.63, 2.69, 2.81, 2.88, 2.89]}, "next_atom_beyond_those_A": 3.63, "Voronoi_volume_A3": 14.2, "from_the_nearest_Ir_site_A": 0.04, "Bader_charge_e": 1.37, "moment_muB": 0.0}, "emptiest_Ir_site_before_it_was_emptied": {"height_A": 1.23, "neighbours_A": {"Ir": [2.41, 2.62, 2.62, 2.63, 2.64, 2.69, 2.69, 2.81, 2.87, 2.87]}, "next_atom_beyond_those_A": 3.68, "Voronoi_volume_A3": 15.0}, "nearest_atom_to_that_site_now_A": 2.2, "V_to_that_A": 3.82, "over_the_lowest_form_eV": {"r²SCAN": 0.12}}, {"form": "E", "V": {"height_A": 2.67, "neighbours_A": {"Ir": [2.53, 2.56, 2.67, 2.68, 2.69, 2.7, 2.7, 2.78, 2.8, 2.81, 2.83]}, "next_atom_beyond_those_A": 3.7, "Voronoi_volume_A3": 15.1, "from_the_nearest_Ir_site_A": 0.16, "Bader_charge_e": 1.39, "moment_muB": 0.0}, "emptiest_Ir_site_before_it_was_emptied": {"height_A": 1.23, "neighbours_A": {"Ir": [2.41, 2.62, 2.62, 2.63, 2.64, 2.69, 2.69, 2.81, 2.87, 2.87]}, "next_atom_beyond_those_A": 3.68, "Voronoi_volume_A3": 15.0}, "nearest_atom_to_that_site_now_A": 2.2, "V_to_that_A": 2.49, "over_the_lowest_form_eV": {"r²SCAN": 0.31}}, {"form": "F", "V": {"height_A": 1.81, "neighbours_A": {"Ir": [2.55, 2.63, 2.7, 2.7, 2.72, 2.72, 2.74, 2.74, 2.76, 2.77, 2.77]}, "next_atom_beyond_those_A": 3.66, "Voronoi_volume_A3": 15.0, "from_the_nearest_Ir_site_A": 0.04, "Bader_charge_e": 1.38, "moment_muB": 0.0}, "emptiest_Ir_site_before_it_was_emptied": {"height_A": 1.17, "neighbours_A": {"Ir": [2.41, 2.62, 2.62, 2.62, 2.64, 2.69, 2.69, 2.83, 2.85, 2.85]}, "next_atom_beyond_those_A": 3.68, "Voronoi_volume_A3": 14.9}, "nearest_atom_to_that_site_now_A": 2.21, "V_to_that_A": 4.64, "over_the_lowest_form_eV": {"r²SCAN": 0.43}}, {"form": "G", "V": {"height_A": 1.33, "neighbours_A": {"Ir": [2.36, 2.48, 2.52, 2.56, 2.57, 2.73, 2.87, 2.92, 3.0]}, "next_atom_beyond_those_A": 3.41, "Voronoi_volume_A3": 15.8, "from_the_nearest_Ir_site_A": 0.26, "Bader_charge_e": 1.38, "moment_muB": 0.0}, "emptiest_Ir_site_before_it_was_emptied": {"height_A": 2.81, "neighbours_A": {"Ir": [2.62, 2.62, 2.71, 2.71, 2.71, 2.72, 2.73, 2.74, 2.74, 2.74, 2.74, 2.94]}, "next_atom_beyond_those_A": 3.82, "Voronoi_volume_A3": 14.3}, "nearest_atom_to_that_site_now_A": 2.37, "V_to_that_A": 2.37, "over_the_lowest_form_eV": {"r²SCAN": 0.44}}, {"form": "H", "V": {"height_A": 1.79, "neighbours_A": {"Ir": [2.56, 2.56, 2.68, 2.72, 2.72, 2.74, 2.74, 2.79, 2.79, 2.8]}, "next_atom_beyond_those_A": 3.59, "Voronoi_volume_A3": 16.0, "from_the_nearest_Ir_site_A": 0.08, "Bader_charge_e": 1.39, "moment_muB": 0.0}, "emptiest_Ir_site_before_it_was_emptied": {"height_A": 1.17, "neighbours_A": {"Ir": [2.41, 2.62, 2.62, 2.62, 2.64, 2.69, 2.69, 2.83, 2.85, 2.85]}, "next_atom_beyond_those_A": 3.68, "Voronoi_volume_A3": 14.9}, "nearest_atom_to_that_site_now_A": 2.2, "V_to_that_A": 2.55, "over_the_lowest_form_eV": {"r²SCAN": 0.46}}, {"form": "I", "V": {"height_A": 1.21, "neighbours_A": {"Ir": [2.34, 2.45, 2.45, 2.56, 2.71, 2.71, 2.83, 2.84, 2.87]}, "next_atom_beyond_those_A": 3.58, "Voronoi_volume_A3": 15.5, "from_the_nearest_Ir_site_A": 0.09, "Bader_charge_e": 1.37, "moment_muB": 0.0}, "emptiest_Ir_site_before_it_was_emptied": {"height_A": 1.84, "neighbours_A": {"Ir": [2.62, 2.69, 2.69, 2.74, 2.74, 2.74, 2.75, 2.77, 2.77, 2.8, 2.8]}, "next_atom_beyond_those_A": 3.74, "Voronoi_volume_A3": 15.5}, "nearest_atom_to_that_site_now_A": 2.54, "V_to_that_A": 2.54, "over_the_lowest_form_eV": {"r²SCAN": 0.61}}, {"form": "J", "V": {"height_A": 1.82, "neighbours_A": {"Ir": [2.59, 2.63, 2.65, 2.65, 2.69, 2.69, 2.72, 2.77, 2.77, 2.78]}, "next_atom_beyond_those_A": 3.58, "Voronoi_volume_A3": 16.0, "from_the_nearest_Ir_site_A": 0.04, "Bader_charge_e": 1.39, "moment_muB": 0.0}, "emptiest_Ir_site_before_it_was_emptied": {"height_A": 1.17, "neighbours_A": {"Ir": [2.41, 2.62, 2.62, 2.62, 2.64, 2.69, 2.69, 2.83, 2.85, 2.85]}, "next_atom_beyond_those_A": 3.68, "Voronoi_volume_A3": 14.9}, "nearest_atom_to_that_site_now_A": 1.9, "V_to_that_A": 2.65, "host_atoms_well_off_their_sites": 1, "over_the_lowest_form_eV": {"r²SCAN": 1.07}}], "lowest_form_over_the_lowest_state_of_V_here_eV": {"r²SCAN": 1.37, "PBEsol": 1.47, "RPBE": 1.25}, "main_hops": [{"hop": 1, "between_forms": ["G", "E"], "atoms_that_move_A": [["V", 2.24]], "V_at_the_top": {"height_A": 1.85, "neighbours_A": {"Ir": [2.38, 2.45, 2.48, 2.52, 2.61]}, "next_atom_beyond_those_A": 2.95, "Voronoi_volume_A3": 16.9, "Bader_charge_e": 1.38, "moment_muB": 0.0}, "top_over_its_two_ends_eV": {"r²SCAN": [0.92, 1.05]}, "top_over_the_lowest_form_eV": {"r²SCAN": 1.36}}, {"hop": 2, "between_forms": ["I", "H"], "atoms_that_move_A": [["V", 2.47]], "V_at_the_top": {"height_A": 1.1, "neighbours_A": {"Ir": [2.42, 2.42, 2.46, 2.46, 2.51]}, "next_atom_beyond_those_A": 3.09, "Voronoi_volume_A3": 17.6, "Bader_charge_e": 1.37, "moment_muB": 0.0}, "top_over_its_two_ends_eV": {"r²SCAN": [0.85, 1.01]}, "top_over_the_lowest_form_eV": {"r²SCAN": 1.47}}, {"hop": 3, "between_forms": ["G", "D"], "atoms_that_move_A": [["Ir", 2.23]], "Ir_at_the_top": {"height_A": 1.73, "neighbours_A": {"Ir": [2.48, 2.51, 2.51, 2.65, 2.83], "V": [2.51]}, "next_atom_beyond_those_A": 3.19, "Voronoi_volume_A3": 17.4, "Bader_charge_e": -0.13, "moment_muB": -0.0}, "top_over_its_two_ends_eV": {"r²SCAN": [1.18, 1.51]}, "top_over_the_lowest_form_eV": {"r²SCAN": 1.62}}, {"hop": 4, "between_forms": ["J", "F"], "atoms_that_move_A": [["Ir", 2.26], ["Ir", 1.9]], "Ir_at_the_top": {"height_A": 1.39, "neighbours_A": {"Ir": [2.47, 2.5, 2.52, 2.59, 2.63, 2.74, 2.96]}, "next_atom_beyond_those_A": 3.15, "Voronoi_volume_A3": 16.8, "Bader_charge_e": 0.01, "moment_muB": 0.0}, "top_over_its_two_ends_eV": {"r²SCAN": [1.04, 1.69]}, "top_over_the_lowest_form_eV": {"r²SCAN": 2.12}}], "lowest_route_along_[001]": {"hops_in_a_repeat": 18, "repeat_A": {"[001]": 3.85, "[1-20]": 0.0}, "highest_hop": 3, "migration_barrier_eV": {"r²SCAN": 1.62, "PBEsol": 1.72, "RPBE": 1.56}}, "lowest_route_along_[1-20]": {"hops_in_a_repeat": 13, "repeat_A": {"[001]": 1.92, "[1-20]": 4.3}, "highest_hop": 4, "migration_barrier_eV": {"r²SCAN": 2.12, "PBEsol": 2.13, "RPBE": 1.92}}}, {"defect": "V as an interstitial, or on a site beside an interstitial Ir atom", "searched": {"PET-MAD": {"starts": 151, "forms": 29, "paths": 916}, "r²SCAN": {"forms": 15, "paths": 6, "further_tops_looked_at": 15}}, "forms": [{"form": "A", "V": {"height_A": 2.13, "neighbours_A": {"Ir": [2.27, 2.5, 2.52, 2.53, 2.53, 2.62, 2.62, 2.82, 3.04, 3.04, 3.09, 3.09]}, "next_atom_beyond_those_A": 3.63, "Voronoi_volume_A3": 13.6, "from_the_nearest_Ir_site_A": 0.31, "Bader_charge_e": 1.38, "moment_muB": 0.0}, "Ir_atom_farthest_off_a_site": {"height_A": 0.1, "neighbours_A": {"V": [2.27], "Ir": [2.45, 2.54, 2.54, 2.56, 2.56, 2.63, 2.73, 2.73]}, "next_atom_beyond_those_A": 3.17, "Voronoi_volume_A3": 13.1, "from_the_nearest_Ir_site_A": 1.97}, "V_to_that_A": 2.27, "host_atoms_well_off_their_sites": 1, "over_the_lowest_form_eV": {"r²SCAN": 0.0}}, {"form": "B", "V": {"height_A": 0.15, "neighbours_A": {"Ir": [2.29, 2.37, 2.45, 2.45, 2.46, 2.51, 2.51, 2.79, 2.79, 2.96]}, "next_atom_beyond_those_A": 3.3, "Voronoi_volume_A3": 12.2, "from_the_nearest_Ir_site_A": 2.1, "Bader_charge_e": 1.31, "moment_muB": 0.0}, "over_the_lowest_form_eV": {"r²SCAN": 0.06}}, {"form": "C", "V": {"height_A": 2.17, "neighbours_A": {"Ir": [2.3, 2.51, 2.52, 2.52, 2.54, 2.64, 2.65, 2.8, 2.95, 2.95, 3.07, 3.07]}, "next_atom_beyond_those_A": 3.63, "Voronoi_volume_A3": 13.4, "from_the_nearest_Ir_site_A": 0.34, "Bader_charge_e": 1.38, "moment_muB": 0.0}, "Ir_atom_farthest_off_a_site": {"height_A": 0.22, "neighbours_A": {"V": [2.3], "Ir": [2.46, 2.51, 2.51, 2.58, 2.58, 2.63, 2.73, 2.73, 2.99]}, "next_atom_beyond_those_A": 3.44, "Voronoi_volume_A3": 13.0, "from_the_nearest_Ir_site_A": 1.96}, "V_to_that_A": 2.3, "host_atoms_well_off_their_sites": 1, "over_the_lowest_form_eV": {"r²SCAN": 0.09}}, {"form": "D", "V": {"height_A": 1.23, "neighbours_A": {"Ir": [2.4, 2.45, 2.46, 2.52, 2.59, 2.66, 2.73, 2.75, 2.82]}, "next_atom_beyond_those_A": 3.07, "Voronoi_volume_A3": 14.0, "from_the_nearest_Ir_site_A": 0.24, "Bader_charge_e": 1.38, "moment_muB": 0.0}, "Ir_atom_farthest_off_a_site": {"height_A": 0.17, "neighbours_A": {"Ir": [2.37, 2.45, 2.54, 2.55, 2.58, 2.59, 2.74, 2.8, 2.92], "V": [2.46]}, "next_atom_beyond_those_A": 3.36, "Voronoi_volume_A3": 13.0, "from_the_nearest_Ir_site_A": 2.05}, "V_to_that_A": 2.46, "host_atoms_well_off_their_sites": 1, "over_the_lowest_form_eV": {"r²SCAN": 0.33}}, {"form": "E", "V": {"height_A": 0.01, "neighbours_A": {"Ir": [2.75, 2.76, 2.76, 2.77, 2.8, 2.83, 2.88, 2.91, 2.92, 2.98, 3.0, 3.01, 3.01]}, "next_atom_beyond_those_A": 3.72, "Voronoi_volume_A3": 16.8, "from_the_nearest_Ir_site_A": 0.1, "Bader_charge_e": 1.35, "moment_muB": 1.38}, "Ir_atom_farthest_off_a_site": {"height_A": 0.1, "neighbours_A": {"Ir": [2.39, 2.41, 2.52, 2.52, 2.54, 2.55, 2.61, 2.76], "V": [2.75]}, "next_atom_beyond_those_A": 3.08, "Voronoi_volume_A3": 13.1, "from_the_nearest_Ir_site_A": 2.1}, "V_to_that_A": 2.75, "host_atoms_well_off_their_sites": 1, "over_the_lowest_form_eV": {"r²SCAN": 1.02}}], "lowest_form_over_the_lowest_state_of_V_here_eV": {"r²SCAN": 1.59, "PBEsol": 1.59, "RPBE": 1.43}, "main_hops": [{"hop": 1, "between_forms": ["B", "D"], "atoms_that_move_A": [["V", 2.09], ["Ir", 2.08]], "V_at_the_top": {"height_A": 0.66, "neighbours_A": {"Ir": [2.33, 2.37, 2.43, 2.47, 2.5, 2.73, 2.76, 2.81]}, "next_atom_beyond_those_A": 3.05, "Voronoi_volume_A3": 13.8, "Bader_charge_e": 1.34, "moment_muB": 0.0}, "top_over_its_two_ends_eV": {"r²SCAN": [1.27, 1.0]}, "top_over_the_lowest_form_eV": {"r²SCAN": 1.32}}, {"hop": 2, "between_forms": ["B", "E"], "atoms_that_move_A": [["Ir", 2.62], ["V", 2.36]], "V_at_the_top": {"height_A": 0.04, "neighbours_A": {"Ir": [2.24, 2.49, 2.49, 2.76, 2.77, 2.8, 2.81, 2.86, 2.88]}, "next_atom_beyond_those_A": 3.44, "Voronoi_volume_A3": 15.5, "Bader_charge_e": 1.36, "moment_muB": 0.0}, "top_over_its_two_ends_eV": {"r²SCAN": [1.78, 0.82]}, "top_over_the_lowest_form_eV": {"r²SCAN": 1.84}}], "lowest_route_along_[001]": {"hops_in_a_repeat": 3, "repeat_A": {"[001]": 3.84, "[1-20]": 0.0}, "highest_hop": 1, "migration_barrier_eV": {"r²SCAN": 1.32, "PBEsol": 1.38, "RPBE": 1.26}}, "lowest_route_along_[1-20]": {"hops_in_a_repeat": 3, "repeat_A": {"[001]": 1.92, "[1-20]": 4.3}, "highest_hop": 2, "migration_barrier_eV": {"r²SCAN": 1.84, "PBEsol": 1.9, "RPBE": 1.67}}}], "result": {"in the perfect crystal": {"carried_in_r²SCAN_by": "V in place of Ir, with one Ir vacancy", "activation_energy_eV": {"r²SCAN": 4.35, "PBEsol": 4.72, "RPBE": 4.1}}, "along [001]": {"carried_in_r²SCAN_by": "V as an interstitial, or on a site beside an interstitial Ir atom", "activation_energy_eV": {"r²SCAN": 2.91, "PBEsol": 2.97, "RPBE": 2.69}}, "along [1-20]": {"carried_in_r²SCAN_by": "V as an interstitial, or on a site beside an interstitial Ir atom", "activation_energy_eV": {"r²SCAN": 3.42, "PBEsol": 3.48, "RPBE": 3.1}}, "segregation_energy_eV_negative_if_bound": {"r²SCAN": -0.08, "PBEsol": -0.08, "RPBE": -0.07}, "easiest_top_over_the_lowest_state_in_the_perfect_crystal_eV": {"r²SCAN": 2.83, "PBEsol": 2.89, "RPBE": 2.61}, "easiest_direction_less_the_perfect_crystal_eV": {"r²SCAN": -1.44, "PBEsol": -1.75, "RPBE": -1.42}, "agreement": "The methods agree on the sign. In r²SCAN, PBEsol and RPBE the activation energy is lower along the boundary. They span 0.33 eV, or 19% of the largest.", "with_the_segregation_energy_counted": {"about": "That difference plus the segregation energy is the change in the activation energy of the flux of V, while it's dilute and in equilibrium with the perfect crystal. A strongly bound one soon fills its sites, and then gains less.", "easiest_direction_less_the_perfect_crystal_eV": {"r²SCAN": -1.52, "PBEsol": -1.83, "RPBE": -1.49}, "agreement": "The methods agree on the sign. In r²SCAN, PBEsol and RPBE that flux has a lower activation energy along the boundary. They span 0.34 eV, or 19% of the largest."}, "log10_rates": {"about": "The common logarithm of (kT/h) exp(−E/kT), per second, with that activation energy as E. The prefactor is assumed, and entropies and correlation are left out, so it may be off by a few powers of ten.", "at_100_C": {"easiest direction": {"r²SCAN": -26.4, "PBEsol": -27.2, "RPBE": -23.4, "spread": 3.8}, "perfect crystal": {"r²SCAN": -45.9, "PBEsol": -50.9, "RPBE": -42.5, "spread": 8.4}}, "at_400_C": {"easiest direction": {"r²SCAN": -8.6, "PBEsol": -9.1, "RPBE": -7.0, "spread": 2.1}, "perfect crystal": {"r²SCAN": -19.4, "PBEsol": -22.2, "RPBE": -17.5, "spread": 4.7}}}}, "structures": {"of": "V as an interstitial, or on a site beside an interstitial Ir atom, at the boundary, relaxed in r²SCAN", "cell_A": [[9.6125, 4.2988, 0.0], [0.0, 8.5976, 0.0], [0.0, 0.0, 26.6006]], "boundary_at_z_A": 13.3, "symbols": "Ir Ir Ir Ir Ir Ir Ir Ir Ir Ir Ir Ir Ir Ir Ir Ir Ir Ir Ir Ir Ir Ir Ir Ir Ir Ir Ir Ir Ir Ir Ir Ir Ir Ir Ir Ir Ir Ir Ir Ir Ir Ir Ir Ir Ir Ir Ir Ir Ir Ir Ir Ir Ir Ir Ir Ir Ir Ir Ir Ir Ir Ir Ir Ir Ir Ir Ir Ir Ir Ir Ir Ir Ir Ir Ir Ir Ir Ir Ir Ir Ir Ir Ir Ir Ir Ir Ir Ir Ir Ir Ir Ir Ir Ir Ir Ir Ir Ir Ir Ir Ir Ir Ir Ir Ir Ir Ir Ir Ir Ir Ir Ir Ir Ir Ir Ir Ir Ir Ir Ir Ir Ir Ir Ir Ir Ir Ir Ir Ir Ir Ir Ir Ir Ir Ir Ir Ir Ir Ir Ir Ir Ir Ir Ir Ir Ir Ir Ir Ir Ir V", "lowest_form_A": [[3.84, 0.48, 1.17], [3.84, 3.02, 1.84], [3.84, 3.0, 24.7], [3.84, 0.45, 25.37], [1.92, 2.21, 26.58], [5.77, 4.78, 1.17], [5.77, 7.32, 1.84], [5.77, 7.3, 24.7], [5.77, 4.75, 25.37], [3.84, 6.51, 26.58], [7.69, 9.08, 1.17], [7.69, 11.62, 1.84], [7.69, 11.59, 24.7], [7.69, 9.05, 25.37], [5.77, 10.81, 26.58], [9.61, 4.78, 1.17], [9.61, 7.32, 1.84], [9.61, 7.3, 24.7], [9.61, 4.75, 25.37], [7.69, 6.51, 26.58], [11.54, 9.08, 1.17], [11.54, 11.62, 1.84], [11.54, 11.59, 24.7], [11.54, 9.05, 25.37], [9.61, 10.81, 26.58], [1.92, 1.31, 2.74], [1.92, 3.88, 3.62], [3.84, 2.17, 4.43], [1.92, 0.46, 5.31], [1.92, 3.06, 6.17], [3.84, 1.35, 6.98], [3.84, 3.94, 7.88], [1.92, 2.23, 8.7], [3.84, 0.52, 9.55], [3.84, 3.08, 10.46], [1.92, 1.42, 11.2], [1.92, 3.93, 12.07], [3.92, 2.19, 13.23], [1.92, 3.74, 14.5], [1.92, 0.35, 13.4], [3.83, 2.91, 16.07], [3.82, 0.38, 16.94], [1.92, 2.1, 17.83], [3.85, 3.82, 18.65], [3.84, 1.24, 19.55], [1.92, 2.97, 20.38], [1.92, 0.38, 21.23], [3.85, 2.11, 22.1], [1.92, 3.82, 22.92], [1.92, 1.26, 23.8], [3.85, 5.61, 2.74], [3.85, 8.17, 3.64], [5.77, 6.48, 4.44], [3.85, 4.76, 5.31], [3.85, 7.35, 6.21], [5.77, 5.65, 6.99], [5.77, 8.22, 7.9], [3.84, 6.52, 8.78], [5.76, 4.81, 9.57], [5.79, 7.36, 10.44], [3.84, 5.66, 11.39], [3.97, 8.23, 12.06], [5.79, 6.37, 13.28], [3.97, 7.93, 14.51], [3.87, 5.48, 15.2], [5.8, 7.25, 16.13], [5.79, 4.69, 16.97], [3.84, 6.38, 17.78], [5.79, 8.1, 18.68], [5.77, 5.54, 19.55], [3.84, 7.25, 20.33], [3.84, 4.68, 21.23], [5.77, 6.41, 22.1], [3.85, 8.11, 22.91], [3.84, 5.57, 23.8], [5.77, 9.91, 2.74], [5.76, 12.47, 3.63], [7.69, 10.78, 4.44], [5.77, 9.05, 5.31], [5.76, 11.65, 6.2], [7.69, 9.94, 6.99], [7.68, 12.52, 7.9], [5.75, 10.81, 8.74], [7.7, 9.11, 9.57], [7.66, 11.66, 10.44], [5.79, 9.94, 11.36], [5.77, 12.5, 12.06], [7.67, 10.67, 13.27], [5.78, 12.35, 14.5], [5.76, 9.81, 15.16], [7.65, 11.55, 16.13], [7.67, 8.99, 16.98], [5.74, 10.67, 17.8], [7.67, 12.4, 18.68], [7.69, 9.84, 19.55], [5.76, 11.54, 20.34], [5.77, 8.97, 21.23], [7.69, 10.71, 22.1], [5.76, 12.41, 22.91], [5.77, 9.86, 23.8], [7.69, 5.61, 2.74], [7.69, 8.17, 3.63], [9.61, 6.47, 4.43], [7.69, 4.76, 5.31], [7.7, 7.35, 6.2], [9.62, 5.65, 6.98], [9.62, 8.24, 7.89], [7.7, 6.51, 8.74], [9.61, 4.82, 9.55], [9.61, 7.38, 10.46], [7.67, 5.65, 11.36], [7.69, 8.2, 12.06], [9.54, 6.5, 13.22], [7.68, 8.05, 14.5], [7.7, 5.51, 15.16], [9.63, 7.21, 16.07], [9.64, 4.68, 16.94], [7.72, 6.37, 17.8], [9.61, 8.12, 18.65], [9.62, 5.54, 19.55], [7.7, 7.25, 20.34], [7.69, 4.67, 21.24], [9.61, 6.41, 22.1], [7.69, 8.11, 22.91], [7.69, 5.57, 23.8], [9.61, 9.91, 2.74], [9.61, 12.47, 3.64], [11.54, 10.77, 4.44], [9.61, 9.06, 5.31], [9.61, 11.64, 6.21], [11.54, 9.94, 6.99], [11.54, 12.52, 7.89], [9.62, 10.81, 8.78], [11.54, 9.12, 9.58], [11.53, 11.66, 10.48], [9.61, 9.96, 11.39], [9.48, 12.53, 12.06], [11.54, 10.62, 13.37], [9.49, 12.22, 14.51], [9.59, 9.77, 15.21], [11.54, 11.52, 16.07], [11.54, 8.97, 16.97], [9.61, 10.68, 17.78], [11.54, 12.41, 18.65], [11.54, 9.84, 19.55], [9.62, 11.55, 20.33], [9.61, 8.98, 21.23], [11.54, 10.71, 22.1], [9.61, 12.41, 22.91], [9.61, 9.86, 23.8], [1.92, 1.38, 15.43]], "top_of_the_easiest_route_A": [[3.84, 0.48, 1.17], [3.84, 3.02, 1.84], [3.84, 3.0, 24.7], [3.84, 0.45, 25.37], [1.92, 2.21, 26.58], [5.77, 4.78, 1.17], [5.77, 7.32, 1.84], [5.77, 7.3, 24.7], [5.77, 4.75, 25.37], [3.84, 6.51, 26.58], [7.69, 9.08, 1.17], [7.69, 11.62, 1.84], [7.69, 11.59, 24.7], [7.69, 9.05, 25.37], [5.77, 10.81, 26.58], [9.61, 4.78, 1.17], [9.61, 7.32, 1.84], [9.61, 7.3, 24.7], [9.61, 4.75, 25.37], [7.69, 6.51, 26.58], [11.54, 9.08, 1.17], [11.54, 11.62, 1.84], [11.54, 11.59, 24.7], [11.54, 9.05, 25.37], [9.61, 10.81, 26.58], [1.92, 1.33, 2.74], [1.92, 3.9, 3.63], [3.84, 2.21, 4.44], [1.92, 0.5, 5.31], [1.91, 3.1, 6.2], [3.83, 1.41, 6.98], [3.82, 4.0, 7.88], [1.91, 2.3, 8.74], [3.84, 0.61, 9.56], [3.86, 3.2, 10.44], [2.0, 1.55, 11.3], [1.9, 4.03, 12.07], [3.87, 2.06, 13.38], [1.95, 3.63, 14.51], [1.88, 1.09, 15.06], [3.85, 2.85, 16.07], [3.84, 0.29, 16.97], [1.94, 2.01, 17.79], [3.87, 3.74, 18.66], [3.85, 1.18, 19.55], [1.93, 2.9, 20.34], [1.92, 0.34, 21.24], [3.85, 2.08, 22.1], [1.93, 3.79, 22.9], [1.92, 1.25, 23.8], [3.84, 5.63, 2.73], [3.84, 8.2, 3.64], [5.76, 6.51, 4.44], [3.84, 4.8, 5.31], [3.84, 7.4, 6.21], [5.76, 5.71, 6.98], [5.77, 8.31, 7.88], [3.84, 6.59, 8.74], [5.74, 4.91, 9.55], [5.73, 7.5, 10.41], [3.83, 5.72, 11.41], [3.89, 8.29, 12.07], [5.74, 6.4, 13.36], [3.84, 7.96, 14.48], [3.89, 5.43, 15.2], [5.78, 7.15, 16.07], [5.8, 4.59, 16.95], [3.88, 6.29, 17.81], [5.77, 8.04, 18.66], [5.78, 5.48, 19.55], [3.85, 7.2, 20.34], [3.85, 4.64, 21.24], [5.77, 6.38, 22.1], [3.85, 8.09, 22.91], [3.85, 5.55, 23.8], [5.77, 9.93, 2.73], [5.76, 12.5, 3.64], [7.68, 10.81, 4.44], [5.76, 9.1, 5.31], [5.76, 11.7, 6.21], [7.69, 10.0, 6.99], [7.68, 12.59, 7.9], [5.74, 10.89, 8.75], [7.69, 9.21, 9.59], [7.65, 11.74, 10.4], [5.76, 10.03, 11.41], [5.71, 12.61, 12.06], [7.64, 10.44, 13.52], [5.77, 12.24, 14.48], [5.74, 9.73, 15.21], [7.64, 11.42, 16.12], [7.69, 8.88, 16.97], [5.76, 10.6, 17.81], [7.7, 12.35, 18.68], [7.7, 9.78, 19.55], [5.78, 11.5, 20.34], [5.77, 8.94, 21.24], [7.69, 10.68, 22.1], [5.77, 12.39, 22.91], [5.77, 9.85, 23.8], [7.69, 5.63, 2.74], [7.69, 8.2, 3.63], [9.61, 6.5, 4.46], [7.68, 4.8, 5.32], [7.69, 7.41, 6.19], [9.6, 5.7, 7.02], [9.61, 8.31, 7.9], [7.68, 6.6, 8.74], [9.6, 4.9, 9.63], [9.6, 7.44, 10.48], [7.56, 5.85, 11.24], [7.66, 8.3, 12.07], [9.68, 6.57, 13.15], [7.7, 7.93, 14.51], [7.74, 5.36, 15.06], [9.62, 7.12, 16.08], [9.62, 4.59, 17.0], [7.7, 6.3, 17.77], [9.62, 8.04, 18.65], [9.62, 5.48, 19.54], [7.7, 7.2, 20.33], [7.7, 4.64, 21.24], [9.62, 6.38, 22.11], [7.69, 8.09, 22.9], [7.69, 5.55, 23.8], [9.61, 9.93, 2.74], [9.61, 12.49, 3.64], [11.53, 10.81, 4.44], [9.61, 9.1, 5.31], [9.61, 11.7, 6.23], [11.52, 10.0, 6.99], [11.53, 12.6, 7.9], [9.61, 10.91, 8.81], [11.52, 9.21, 9.59], [11.53, 11.74, 10.44], [9.6, 10.17, 11.51], [8.46, 12.69, 12.65], [11.57, 10.52, 13.5], [9.67, 12.1, 14.69], [9.63, 9.64, 15.25], [11.62, 11.43, 16.14], [11.56, 8.88, 16.97], [9.62, 10.6, 17.81], [11.54, 12.35, 18.68], [11.54, 9.78, 19.55], [9.62, 11.5, 20.34], [9.62, 8.93, 21.22], [11.54, 10.68, 22.1], [9.62, 12.38, 22.91], [9.62, 9.85, 23.8], [1.22, -0.19, 12.64]]}, "run_times": ["search for forms and paths on the learned potential PET-MAD, 23 runs (107 to 151 atoms): 2 to 3,403 s each on 8 vCPUs (AMD EPYC, Intel Xeon).", "search for forms and paths on the learned potential PET-MAD, 2 runs (149 to 151 atoms): 2,502 to 3,514 s each on 16 vCPUs (AMD EPYC, Intel Xeon).", "force constants on the learned potential PET-MAD, from which DFT's optimiser starts, 42 runs (149 to 151 atoms): 41 to 192 s each on 8 vCPUs (AMD EPYC, Intel Xeon).", "r²SCAN relaxations of forms, paths and saddles in the DFT code, 45 runs (149 to 151 atoms): 28 to 242 s each on one H100.", "r²SCAN single point, with a search for lower electronic states, in the DFT code, 27 runs (107 to 151 atoms): 31 to 66 s each on one H100.", "PBEsol stresses of the perfect crystal, for its lattice, in the DFT code (1 atoms): 5 s on 16 vCPUs (AMD EPYC).", "PBEsol single point, with a search for lower electronic states, in the DFT code, 11 runs (107 to 151 atoms): 20 to 33 s each on one H100.", "RPBE stresses of the perfect crystal, for its lattice, in the DFT code (1 atoms): 5 s on 16 vCPUs (AMD EPYC).", "RPBE single point, with a search for lower electronic states, in the DFT code, 11 runs (107 to 151 atoms): 21 to 43 s each on one H100.", "r²SCAN single point, with a search for lower electronic states, in the DFT code, 2 runs (108 to 150 atoms): 49 to 64 s each on one H200.", "PBEsol single point, with a search for lower electronic states, in the DFT code (150 atoms): 604 s on 16 vCPUs (AMD EPYC).", "RPBE single point, with a search for lower electronic states, in the DFT code (150 atoms): 713 s on 16 vCPUs (Intel Xeon 6975P-C).", "r²SCAN relaxations of forms, paths and saddles in the DFT code, 6 runs (107 to 108 atoms): 534 to 1,975 s each on 16 vCPUs (AMD EPYC 9755, Intel Xeon 6975P-C).", "PBEsol single point, with a search for lower electronic states, in the DFT code (108 atoms): 206 s on 8 vCPUs (AMD EPYC).", "RPBE single point, with a search for lower electronic states, in the DFT code (108 atoms): 249 s on 8 vCPUs (AMD EPYC)."]}